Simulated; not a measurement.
{"formula": "Cs5Cd2Tl11", "space_group": "Amm2", "property": "electric field gradients and quadrupole couplings", "method": {"name": "r²SCAN", "program": "dft", "known_error": "In our tests on 74 crystals, 83 quadrupole couplings of various elements lay typically 10% from the measured ones, and within 25% four times in five, though small ones can be far off."}, "notes": ["The gradients are for atoms at rest. Vzz is the tensor's principal value of largest size. A coupling is the size of eQVzz/h, for the isotope's tabulated quadrupole moment Q (Stone, IAEA, INDC(NDS)-0833, 2021). A site's number counts its element's sites in the structure's order.", "Spin–orbit coupling is left out, which can move the gradients at and beside Tl. In our tests it moved some heavy elements' by next to nothing, and Bi's in Bi₂Se₃ by over half."], "caution": "Some of these results are doubtful; see the notes after them.", "structure": {"cell": {"a": 5.723, "b": 18.333, "c": 13.432}, "sites": [["Cs", "2a", 0, 0, 0], ["Cs", "4d", 0, 0.1904, 0.2147], ["Cs", "4e", 0.5, 0.1913, 0.925], ["Cd", "4c", 0.2501, 0, 0.5698], ["Tl", "2a", 0, 0, 0.3518], ["Tl", "2b", 0.5, 0, 0.205], ["Tl", "2b", 0.5, 0, 0.7904], ["Tl", "4d", 0, 0.0958, 0.7417], ["Tl", "4d", 0, 0.155, 0.5003], ["Tl", "4e", 0.5, 0.0993, 0.3936], ["Tl", "4e", 0.5, 0.1533, 0.6353]], "relaxed_in": "r²SCAN", "starting_structure": "a calculated one from the Materials Project"}, "values": {"sites": {"Cs1": {"Vzz_1e21_V_per_m2": 10.6, "asymmetry": 0.52, "Vzz_axis": "along b", "isotope": "133Cs", "quadrupole_coupling_size_MHz": 0.883, "highest_NQR_line_MHz": 0.184}, "Cs2": {"Vzz_1e21_V_per_m2": -8.96, "asymmetry": 0.81, "Vzz_axis": "towards a neighbouring Tl", "isotope": "133Cs", "quadrupole_coupling_size_MHz": 0.743, "highest_NQR_line_MHz": 0.148}, "Cs3": {"Vzz_1e21_V_per_m2": -9.22, "asymmetry": 0.39, "Vzz_axis": "towards a neighbouring Tl", "isotope": "133Cs", "quadrupole_coupling_size_MHz": 0.765, "highest_NQR_line_MHz": 0.161}, "Cd": {"Vzz_1e21_V_per_m2": -5.96, "asymmetry": 0.21}, "Tl1": {"Vzz_1e21_V_per_m2": -7.97, "asymmetry": 0.41}, "Tl2": {"Vzz_1e21_V_per_m2": 30.1, "asymmetry": 0.34}, "Tl3": {"Vzz_1e21_V_per_m2": 5.7, "asymmetry": 0.9}, "Tl4": {"Vzz_1e21_V_per_m2": 10.1, "asymmetry": 0.83}, "Tl5": {"Vzz_1e21_V_per_m2": -5.1, "asymmetry": 0.86}, "Tl6": {"Vzz_1e21_V_per_m2": -14.2, "asymmetry": 0.22}, "Tl7": {"Vzz_1e21_V_per_m2": 10.1, "asymmetry": 0.26}}}, "ground_state": {"method": "r²SCAN", "program": "dft", "energy_above_hull_meV_per_atom": 0, "magnetic_order": "none"}, "notes_on_the_results": {"notes": ["At Cd, Tl1, Tl2, Tl3, Tl4, Tl5, Tl6 and Tl7, a coarser mesh of k-points may change the gradient by up to a quarter, or by 0.04 × 10²¹ V/m² where it is small.", "We haven't compared a gradient at Tl1, Tl2, Tl3, Tl4, Tl5, Tl6 and Tl7 with measurement, so the known error doesn't cover it.", "Where the asymmetry is near 1, Vzz's sign and axis say little."]}, "run_times": {"this_property": ["r²SCAN single point with electric field gradients, 2 runs (18 atoms): 35 s (144 k-points) and 46 s (288 k-points) on 16 vCPUs (AMD EPYC)."]}}